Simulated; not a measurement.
{"formula": "Cr2Pd8As", "space_group": "Immm", "property": "orbital make-up of the electronic states", "method": {"name": "r²SCAN, with Löwdin's projections of the states", "program": "our DFT code", "known_error": "In our tests on 61 crystals, our DFT code and VASP agreed within 0.05 eV on a centre and 1 point on a share nine times in ten, but another choice of orbitals often changes a share by 10 to 60% of itself, and typically moves a centre by 0.1 eV, or by 0.3 for an early metal's d and 0.7 for a metal's p."}, "notes": ["Our DFT code projects the states on free atoms' orbitals, made orthogonal by Löwdin's method, and our own script averages over energy, so counts and shares are approximate.", "A shell's centre is the mean energy of the middle 80% of its filled states, over all its element's atoms, and its marks are the means around their 10% and 90% points. Its count includes its share of the bonds, so a formally empty shell has one too.", "Energies are from the Fermi level, and states are counted down to −12 eV, or −17 for Cr 3d, As 4s and As 4p. A shell may have gaps between its marks, so its centre is a mean and needn't be a level. Weight in a distant band can pull a mark far out, and the centre too.", "Densities of states are of both spins, and are converged to about 5%, except beside narrow peaks and in dips. Those at the Fermi level are averaged over about 0.1 eV, so beside a steep edge they take in its tail.", "The rest of the states lies in shells that aren't named, such as most elements' outer s, or in no orbital, as between the atoms. Most metals' empty p shells aren't projected on, so their neighbours' counts and shares take in part of that weight.", "The remaining notes are on the crystal's structure and ground state.", "r²SCAN puts the magnetic metals Cr, Fe and Co too low in energy beside many of their compounds, so one that has been made can seem unstable, most of all where that element is among its competing phases.", "r²SCAN can give a metal moments that are too large, or that the real one lacks, and can choose the wrong order."], "values": {"filled_shells": {"Cr 3d": {"electrons_per_atom": 4.8, "centre_eV": -1.62, "lower_mark_eV": -4.1, "upper_mark_eV": -0.2}, "Pd 4d": {"electrons_per_atom": 9.3, "centre_eV": -2.85, "lower_mark_eV": -4.7, "upper_mark_eV": -0.9}, "As 4s": {"electrons_per_atom": 1.6, "centre_eV": -12.36, "lower_mark_eV": -12.9, "upper_mark_eV": -5.2}, "As 4p": {"electrons_per_atom": 3.3, "centre_eV": -5.14, "lower_mark_eV": -6.5, "upper_mark_eV": -1.3}}, "states_at_the_fermi_level_per_eV_per_atom": 0.61, "mean_states_per_eV_per_atom_in_ranges_from_the_fermi_level": {"−1.5 to 0 eV": 1.23, "−0.3 to 0 eV": 1.04, "0 to 0.3 eV": 0.51, "0 to 1.5 eV": 0.41}, "shares_at_the_fermi_level_percent": {"Pd 4d": 43, "Cr 3d": 41, "As 4p": 4, "As 4s": 1, "the rest": 11}, "states_at_the_fermi_level_per_eV_per_atom_of_its_element": {"Cr 3d": 1.37, "Pd 4d": 0.36, "As 4s": 0.075, "As 4p": 0.26}}, "structure": {"cell": {"a": 4.48, "b": 5.638, "c": 13.397}, "sites": [["Cr", "4i", 0, 0, 0.1889], ["Pd", "4g", 0, 0.2453, 0], ["Pd", "4j", 0.5, 0, 0.3149], ["Pd", "8l", 0, 0.2612, 0.3615], ["As", "2c", 0.5, 0.5, 0]], "relaxed_in": "r²SCAN", "starting_structure": "a calculated one from the Alexandria database"}, "ground_state": {"method": "r²SCAN", "program": "our DFT code", "energy_above_hull_meV_per_atom": 69, "magnetic_order": "antiferromagnetic"}, "notes_on_the_results": {"notes": ["Within 1.5 eV of the Fermi level the density of states, per eV and atom and averaged over about 0.1 eV, is highest (1.62) at the lower end of that range. Within 1.5 eV of the Fermi level it is lowest (0.27) at +1.35 eV."]}, "run_times": {"this_property": ["Our DFT code, r²SCAN single point with density of states (22 atoms, 168 k-points, 900-point k-mesh for the density of states, spin-polarised): 4.2 min on 16 vCPUs (Intel Xeon)."]}}